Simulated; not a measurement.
{"formula": "VMoO5", "space_group": "P1", "property": "effective masses", "method": {"name": "r²SCAN+U+rVV10 without spin–orbit coupling or phonons, as the bare bands' conductivity masses, averaged over each edge's carriers at 300 K", "program": "The DFT code and BoltzTraP2 26.3.1"}, "notes": ["A carrier's mass is the harmonic mean over directions.", "The distance to the next band is the least at one k-point, among the states within 0.1 eV of the edge.", "A density-of-states mass is that of one band with both spins which would hold as many carriers.", "The moments are held in their order, which a real crystal may have lost at 300 K. Another order, even of nearly the same energy, can halve or double a heavy mass.", "Values are capped at 50 mₑ. A heavier mass is only rough, and the interpolation's noise can make it far too light.", "These masses can depend strongly on the U, and with the same U two codes differed by a quarter in one of our tests. Real carriers in such a crystal may hop as small polarons, which are left out.", "Coordinates of k are in the reciprocal axes of the conventional cell.", "The remaining notes are on the crystal's structure and ground state.", "r²SCAN+U+rVV10 can choose the wrong magnetic order, or give one to a crystal that really has none.", "A U can give moments to a compound with one d electron that really has none, as it does the metal SrVO₃, and VO₂, whose ions really pair."], "caution": "Some of these results are doubtful; see the notes after them.", "values": {"electron_mass_mₑ": 4.2, "electron_masses_by_direction_mₑ": {"at 12° from the normal to the bc plane": 2.8, "at 12° from b": 3.5, "at 6° from the normal to the ab plane": 15}, "electron_density_of_states_mass_mₑ": 3.5, "effective_density_of_conduction_states_at_300_K_per_cm3": 1.6e+20, "conduction_bottom_at": "near k = (−0.3, 0.41, 0.43)", "distance_to_the_next_conduction_band_of_its_spin_eV": 0.12, "distance_to_the_conduction_bottom_of_the_other_spin_eV": 0.14, "hole_mass_mₑ": 17, "hole_masses_by_direction_mₑ": {"at 4° from b": 6.8, "at 19° from the normal to the bc plane": 42, "at 14° from the normal to the ab plane": "over 50"}, "hole_density_of_states_mass_mₑ": 9.4, "effective_density_of_valence_states_at_300_K_per_cm3": 7.2e+20, "valence_top_at": "near k = (0, −0.28, 0.13)", "distance_to_the_next_valence_band_of_its_spin_eV": 0.08, "distance_to_the_valence_top_of_the_other_spin_eV": 1.58}, "structure": {"cell": {"a": 5.457, "b": 6.304, "c": 13.696, "alpha": 77.04, "beta": 91.87, "gamma": 77.76}, "sites": [["V", "1a", 0, 0, 0], ["V", "1a", 0.0585, 0.7925, 0.5796], ["V", "1a", 0.2034, 0.6016, 0.3926], ["V", "1a", 0.594, 0.7886, 0.1953], ["V", "1a", 0.6567, 0.5965, 0.7727], ["Mo", "1a", 0.2311, 0.4304, 0.9702], ["Mo", "1a", 0.4255, 0.1662, 0.8017], ["Mo", "1a", 0.4367, 0.0167, 0.3784], ["Mo", "1a", 0.8273, 0.3785, 0.5948], ["Mo", "1a", 0.829, 0.2137, 0.1743], ["O", "1a", -0.0399, 0.6733, 0.3143], ["O", "1a", -0.0046, 0.2795, 0.0449], ["O", "1a", 0.0619, 0.5193, 0.524], ["O", "1a", 0.0805, 0.1408, 0.2597], ["O", "1a", 0.1226, 0.7013, 0.9865], ["O", "1a", 0.1715, 0.2612, 0.7154], ["O", "1a", 0.2028, 0.8707, 0.4487], ["O", "1a", 0.2583, 0.1243, 0.9211], ["O", "1a", 0.3023, 0.7205, 0.659], ["O", "1a", 0.3297, 0.2966, 0.3873], ["O", "1a", 0.3504, 0.8805, 0.1153], ["O", "1a", 0.3985, 0.4695, 0.8514], ["O", "1a", 0.4488, 0.7385, 0.3175], ["O", "1a", 0.4853, 0.3333, 0.0574], ["O", "1a", 0.5367, 0.8945, 0.7865], ["O", "1a", 0.5683, 0.4661, 0.5122], ["O", "1a", 0.5817, 0.0783, 0.2504], ["O", "1a", 0.6976, 0.9258, 0.4604], ["O", "1a", 0.6606, 0.3191, 0.7248], ["O", "1a", 0.7045, 0.5194, 0.1824], ["O", "1a", 0.7634, 0.0723, 0.9158], ["O", "1a", 0.813, 0.6555, 0.6516], ["O", "1a", 0.8336, 0.939, 0.1235], ["O", "1a", 0.8939, 0.5233, 0.8572], ["O", "1a", 0.9338, 0.095, 0.5886]], "relaxed_in": "r²SCAN+U+rVV10 (U = 1 eV on V and 2.7 eV on Mo)", "starting_structure": "a calculated one from the Materials Project"}, "ground_state": {"method": "r²SCAN+U+rVV10", "program": "dft", "energy_above_hull_meV_per_atom": 32, "magnetic_order": "ferromagnetic"}, "notes_on_the_results": {"notes": ["Holes, whose edge lies at a point near k = (0, −0.28, 0.13): 6.83 mₑ at 4° from b, 42.1 at 19° from the normal to the bc plane and 170 at 14° from the normal to the ab plane, with a harmonic mean of 17.0. Their density-of-states mass, that of one band with both spins which would hold as many carriers as all their valleys do, is 9.37 mₑ. At the edge's own wavevector, the next band of its spin lies 0.23 eV lower. Among the states within 0.1 eV of the edge, that vertical distance falls to about 0.08 eV. The other spin's edge lies about 1.58 eV lower.", "HSE06 puts the conduction bottom at zone-boundary point k = (0, 0.5, 0.5), so the electrons' masses may differ from these.", "HSE06 puts the valence top at zone-boundary point k = (0.5, 0, −0.5), so the holes' masses may differ from these.", "The gap of these bands, 1.10 eV, is well under HSE06's, 1.85, but HSE06 can overstate the gaps of such compounds, so either may be the nearer.", "The remaining notes are on the crystal's structure and ground state.", "The crystal's strongest bonds, judged by their lengths, formed layers before its relaxation, and now form a three-dimensional network.", "The crystal lies 32 meV per atom above another structure of this formula, one from our own calculations in space group P4/n.", "Another structure of this formula, one from the Materials Project in space group P4/n, lies 11 meV per atom below the crystal.", "The gap in r²SCAN+U+rVV10 may be too narrow, but a U on Mo or W can also open a gap in a crystal that is really a metal."], "on_the_method": {"known_error": "We have no test on magnets or on bands as narrow as its electrons' and holes', whose masses depend strongly on the functional and the U, and whose real carriers often hop as small polarons."}}, "run_times": {"this_property": ["r²SCAN+U+rVV10 single point with band energies, 6 runs (35 atoms, 96 k-points, spin-polarised): from 90 s (bands at 7 k-points) to 8.0 min (bands at 320 k-points) on 16 vCPUs (Intel Xeon), summing to 30 min.", "BoltzTraP2, band interpolation and Boltzmann transport (35 atoms, 13 bands, 334 irreducible k-points): 9 s on 4 vCPUs (AMD EPYC).", "Together these used 8.0 vCPU-hours."]}}